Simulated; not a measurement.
{"formula": "Mg3Cu8Sn", "space_group": "R3m", "property": "optical response and colour of a metal", "method": {"name": "r²SCAN", "program": "dft", "known_error": "In our tests on 21 metals, its reflectance near 633 nm missed the measured one by 4 percentage points in the median, but by 19 to 28 in copper, TiN and AuAl₂, and in an earlier test by 38 in VN."}, "notes": ["The spectrum is that of independent particles, without local fields or spin–orbit coupling. The free electrons' damping isn't calculated, but taken as 0.1 eV. The transitions between bands are smeared by 0.1 eV, and their lifetimes, which would smooth peaks and dips, are left out.", "A reflectance is a flat surface's at normal incidence, and the colour is that of its mirror reflection in daylight. They and ε are means over polarisations. The film is free-standing and has that mean ε, and the sunlight is AM1.5G. The sphere is far smaller than the wavelength, and a value for a range is a mean over photon energy.", "r²SCAN puts the filled d bands of Cu too high, so any transitions from them begin too low, in a true metal by some tenths of an eV.", "The lowest plasmon is taken as the first energy at which ε₁ rises through zero with an ε₂ under 2, or under 5 if that zero is sharp. The strongest peak of energy loss can lie far higher. Over 8 eV ε₁ often grazes zero, so the plasmon can be many eV wide, and another zero could have counted. Its energy hasn't been tested against measurement."], "values": {"unscreened_plasma_energy_of_free_electrons_eV": 5.21, "least_unscreened_plasma_energy_over_polarisations_eV": 5.06, "polarisation_of_plasmon_and_onset": "none, as they are those of the mean ε", "lowest_plasmon_eV": 12.7, "interband_onset_eV": null, "reflectance_percent": {"450 nm": 64, "550 nm": 69, "633 nm": 68, "650 nm": 68}, "permittivity_at_633_nm": {"ε1": -13, "ε2": 23}, "interband_ε2": {"0.5 eV": 169, "0.75 eV": 65, "1 eV": 31, "1.25 eV": 17, "1.5 eV": 17, "2 eV": 21, "3 eV": 9.0, "5 eV": 4.9}, "plasmonic_quality_−ε1/ε2_at_633_nm": 0.57, "colour_CIELAB": {"L*": 86, "a*": 0, "b*": 3, "C*": 3}, "sunlight_absorbed_by_an_opaque_piece_percent": 28, "daylight_through_a_10_nm_film_percent": 23, "width_of_hyperbolic_range_eV": 0.0, "absorption_of_a_small_sphere_in_water_um2_per_um3": {"400 to 700 nm": 17, "700 to 1350 nm": 4.4}, "mean_interband_ε2_from_800_to_2500_nm": 48}, "structure": {"cell": {"a": 4.922, "c": 24.273}, "sites": [["Mg", "3a", 0, 0, 0], ["Mg", "3a", 0, 0, 0.1239], ["Mg", "3a", 0, 0, 0.4978], ["Cu", "3a", 0, 0, 0.3114], ["Cu", "3a", 0, 0, 0.8111], ["Cu", "9b", 0.1662, 0.8338, 0.3954], ["Cu", "9b", 0.1668, 0.8332, 0.8934], ["Sn", "3a", 0, 0, 0.6235]], "relaxed_in": "r²SCAN", "starting_structure": "a calculated one from the Alexandria database"}, "ground_state": {"method": "r²SCAN", "program": "dft", "energy_above_hull_meV_per_atom": 10, "magnetic_order": "none"}, "notes_on_the_results": {"notes": ["The free electrons' plasma energy is 5.21 eV (5.1 across c and 5.5 along c). With the transitions between bands, the lowest plasmon lies at 12.70 eV, where the mean ε₁ rises through zero and ε₂, with the free electrons' part, is 1.0.", "Up to 8 eV, the mean ε₂ of the transitions between bands has a local peak of 25 at 1.8 eV. It is already over 1 at 0.3 eV, the lowest energy that is looked at, so no onset is given. A clear window, in which it stays under 1 just above the plasmon, is looked for only where the plasmon lies under 5 eV.", "At 633 nm, depending on the polarisation, it reflects 70% across c and 65% along c, a contrast of 4 points by the unrounded values.", "The absorption of a small sphere of it in water has no strong, clear peak between 0.5 and 5 eV, but rises to 108 μm² per μm³ by 5 eV. The sphere's plasmon needs ε₁ near −3.5 and a small ε₂."]}, "run_times": {"this_property": ["r²SCAN single point with independent-particle optics (12 atoms, 392 k-points, 153 bands, k·p interpolation between the k-points): 2.5 min on 4 vCPUs (AMD EPYC)."]}}